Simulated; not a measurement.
{"formula": "Ba3Lu2O6", "space_group": "I4/mmm", "property": "core-level shift in X-ray photoemission", "of": {"line": "O 1s", "reference": "IrO₂, in space group 136"}, "method": {"name": "r²SCAN without spin–orbit coupling, with a core electron taken out of one atom in a supercell of 88 atoms, and the valence electrons relaxed (ΔSCF). Our own script subtracts the reference crystal's result", "program": "VASP 6.6.1, with our DFT code and pydefect 0.10.1 for a charged supercell's images", "known_error": "In our tests on 16 lines of oxides with a gap, 11 shifts were 0.4 to 1.5 eV above the measured ones, by 1.1 on average, and the others, which were Ti's and those of the narrow-gap Bi₂O₂Se, were up to 0.8 below them."}, "notes": ["The hole leaves the supercell charged. The screening part includes a correction of +0.29 eV for its periodic images, with the electrons' permittivity of 3.8 to 4.1 that our DFT code gives in r²SCAN.", "Counted from the valence band's top, as the known error's measurements of such crystals are too, a shift tells as much of that top as of the atom's charge. Counted from the Fermi level, as most spectra are, the line would lie higher by up to that top's real distance from the conduction band. The top is r²SCAN's, whose error differs between kinds of state, so a small shift between two crystals with unlike tops may be the functional's.", "The f states of Lu are treated as ordinary bands, without spin–orbit coupling or a correction for their correlation. If they lie at the valence band's top, the energy, which is counted from there, is less sure than usual.", "The sites of O are numbered as the structure lists them, and a value without a site is the mean over its atoms.", "A positive shift is a higher binding energy than the reference's. The initial-state part is from the level's depth in the ground state, and the screening part is positive where the hole is screened less well than in the reference. Satellites, vibrations and surfaces are left out.", "The level's depth is from the crystal's own cell, and the screening part from two runs of the supercell with the same settings, with the hole and without. There the hole's atom is a species of its own, and the others may have softer PAW files.", "The reference was calculated at its measured structure.", "The remaining notes are on the crystal's structure and ground state.", "The gap in r²SCAN is typically 20 to 30% too narrow, by our tests."], "values": {"binding_energy_from_the_valence_band_top_eV": 527.69, "binding_energy_shift_eV": -2.31, "initial_state_part_eV": -3.74, "screening_part_eV": 1.43, "binding_energy_from_the_valence_band_top_by_site_eV": {"O1": 527.78, "O2": 527.64}, "binding_energy_shift_by_site_eV": {"O1": -2.22, "O2": -2.36}, "initial_state_part_by_site_eV": {"O1": -3.53, "O2": -3.84}, "screening_part_by_site_eV": {"O1": 1.31, "O2": 1.48}, "counted_from": "the valence band's top", "reference_counted_from": "the Fermi level"}, "structure": {"cell": {"a": 4.296, "c": 21.443}, "sites": [["Ba", "2a", 0, 0, 0], ["Ba", "4e", 0, 0, 0.1825], ["Lu", "4e", 0, 0, 0.3982], ["O", "4e", 0, 0, 0.3021], ["O", "8g", 0, 0.5, 0.0838]], "relaxed_in": "r²SCAN", "starting_structure": "a calculated one, made by putting other elements into a structure from the Materials Project or the Crystallography Open Database and relaxing it with the learned potential PET-OMat"}, "ground_state": {"method": "r²SCAN", "program": "our DFT code", "energy_above_hull_meV_per_atom": 16, "magnetic_order": "none"}, "run_times": {"this_property": ["Our DFT code, r²SCAN DFPT permittivity and Born charges with their ground state (11 atoms, 100 k-points, further k-points of its own for the field's response): 13 s on 16 vCPUs (AMD EPYC).", "pydefect, image-charge correction: 2 s on 4 vCPUs (Intel Xeon).", "Its runs, timed or not, include those on its reference."]}}